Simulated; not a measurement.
{"formula": "RhCu3Al6", "space_group": "P3m1", "property": "plasma frequency and Fermi velocity", "method": {"name": "r²SCAN", "program": "The DFT code and BoltzTraP2 26.3.1", "known_error": "In our tests on 28 metals, its plasma frequencies missed the measured ones by 13% in the median and were mostly too high, most of all in the magnets Fe and FeSn, at 1.7 and 2.6 times the measured."}, "notes": ["BoltzTraP2 interpolated the bands from 168 irreducible k-points. The sums over the Fermi surface are at 300 K, without spin–orbit coupling. The plasma frequency is Drude's, unscreened. All electrons are taken to have one mean free path λ, which isn't calculated. Correlations that make electrons heavier are left out."], "values": {"plasma_frequency_eV": 5.19, "rms_fermi_velocity_1e5_m_per_s": 9.94, "resistivity_times_mean_free_path_1e-16_ohm_m2": 18.4, "lowest_plasma_frequency_eV": 3.07, "highest_plasma_frequency_eV": 5.98, "resistivity_times_mean_free_path_along_best_axis_1e-16_ohm_m2": 13.9, "resistivity_times_mean_free_path_along_worst_axis_1e-16_ohm_m2": 54.0}, "structure": {"cell": {"a": 4.138, "c": 9.976}, "sites": [["Rh", "1a", 0, 0, 0], ["Cu", "1a", 0, 0, 0.4966], ["Cu", "1b", "1/3", "2/3", 0.1514], ["Cu", "1b", "1/3", "2/3", 0.6449], ["Al", "1a", 0, 0, 0.2497], ["Al", "1a", 0, 0, 0.7511], ["Al", "1b", "1/3", "2/3", 0.3948], ["Al", "1b", "1/3", "2/3", 0.8954], ["Al", "1c", "2/3", "1/3", 0.053], ["Al", "1c", "2/3", "1/3", 0.5743]], "relaxed_in": "r²SCAN", "starting_structure": "a calculated one, made by putting other elements into a structure from the Materials Project or the Crystallography Open Database and relaxing it with the learned potential PET-OMat"}, "ground_state": {"method": "r²SCAN", "program": "dft", "energy_above_hull_meV_per_atom": 0, "magnetic_order": "none"}, "notes_on_the_results": {"notes": ["The plasma frequency is 5.98 eV in the ab plane and 3.07 along c, with a root mean square of 5.19. On their own k-mesh, these sums have 0.15 states per eV and atom at the Fermi level.", "The resistivity times λ is 13.9 × 10⁻¹⁶ Ω m² in the ab plane and 54.0 along c, with a harmonic mean of 18.4."]}, "run_times": {"this_property": ["r²SCAN single point with band energies (10 atoms, 400 k-points, bands at 68 k-points): 18 s on 4 vCPUs (AMD EPYC).", "r²SCAN single point with band energies, 2 runs (10 atoms, 400 k-points): 13 s (bands at 168 k-points) and 21 s (bands at 320 k-points) on 16 vCPUs (AMD EPYC).", "BoltzTraP2, band interpolation and Boltzmann transport, 2 runs (10 atoms, 7 bands): 11 s (68 irreducible k-points) and 11 s (168 irreducible k-points) on 4 vCPUs (AMD EPYC).", "Together these used 12 vCPU-minutes."]}}